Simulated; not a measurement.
{"formula": "Ti6CN", "space_group": "C2/m", "property": "optical response and colour of a metal", "method": {"name": "r²SCAN", "program": "dft", "known_error": "In our tests on 21 metals, its reflectance near 633 nm missed the measured one by 4 percentage points in the median, but by 19 to 28 in copper, TiN and AuAl₂, and in an earlier test by 38 in VN."}, "notes": ["The spectrum is that of independent particles, without local fields or spin–orbit coupling. The free electrons' damping isn't calculated, but taken as 0.1 eV. The transitions between bands are smeared by 0.1 eV, and their lifetimes, which would smooth peaks and dips, are left out.", "A reflectance is a flat surface's at normal incidence, and the colour is that of its mirror reflection in daylight. They and ε are means over polarisations. The film is free-standing and has that mean ε, and the sunlight is AM1.5G. The sphere is far smaller than the wavelength, and a value for a range is a mean over photon energy.", "The lowest plasmon is taken as the first energy at which ε₁ rises through zero with an ε₂ under 2, or under 5 if that zero is sharp. The strongest peak of energy loss can lie far higher. Over 8 eV ε₁ often grazes zero, so the plasmon can be many eV wide, and another zero could have counted. Its energy hasn't been tested against measurement."], "values": {"unscreened_plasma_energy_of_free_electrons_eV": 3.32, "least_unscreened_plasma_energy_over_polarisations_eV": 2.81, "polarisation_of_plasmon_and_onset": "in the direction in which the crystal conducts best", "lowest_plasmon_eV": 15.19, "interband_onset_eV": null, "reflectance_percent": {"450 nm": 48, "550 nm": 49, "633 nm": 51, "650 nm": 52}, "permittivity_at_633_nm": {"ε1": 1.4, "ε2": 19}, "interband_ε2": {"0.5 eV": 25, "0.75 eV": 21, "1 eV": 30, "1.25 eV": 27, "1.5 eV": 27, "2 eV": 18, "3 eV": 13, "5 eV": 8.1}, "colour_CIELAB": {"L*": 76, "a*": 1, "b*": 2, "C*": 2}, "sunlight_absorbed_by_an_opaque_piece_percent": 47, "daylight_through_a_10_nm_film_percent": 26, "width_of_hyperbolic_range_eV": 0.03, "absorption_of_a_small_sphere_in_water_um2_per_um3": {"400 to 700 nm": 15, "700 to 1350 nm": 5.2}, "mean_interband_ε2_from_800_to_2500_nm": 25}, "structure": {"cell": {"a": 5.139, "b": 9.005, "c": 5.132, "beta": 106.57}, "sites": [["Ti", "4i", 0.251, 0, 0.7476], ["Ti", "8j", 0.2461, 0.3431, 0.7492], ["C", "2a", 0, 0, 0], ["N", "2d", 0, 0.5, 0.5]], "relaxed_in": "r²SCAN", "starting_structure": "a calculated one from the Alexandria database"}, "ground_state": {"method": "r²SCAN", "program": "dft", "energy_above_hull_meV_per_atom": 60, "magnetic_order": "none"}, "notes_on_the_results": {"notes": ["The free electrons' plasma energy is 3.32 eV (4.1 at 53° from a, 2.8 at 36° from c and 2.8 along b). The plasmon is given for light polarised in the direction in which the crystal conducts best. That polarisation's ε₁ first rises through zero at 1.21 eV, but with an ε₂ of 17 that is too damped to count as a plasmon. The lowest zero that is sharp, or has little loss, is the plasmon at 15.19 eV.", "Up to 8 eV, the mean ε₂ of the transitions between bands has a local peak of 30 at 1.0 eV. For light polarised in the direction in which the crystal conducts best, the ε₂ of the transitions between bands is already over 1 at 0.3 eV, the lowest energy that is looked at, so no onset is given. A clear window, in which it stays under 1 just above the plasmon, is looked for only where the plasmon lies under 5 eV.", "At 633 nm, by axis, ε is −1.3 + 21i along b, 1.8 + 20i at 32° from c and 3.7 + 15i at 48° from a. Depending on the polarisation, the reflectance runs from 45 to 56%, a contrast of 11 points.", "The absorption of a small sphere of it in water has no strong, clear peak between 0.5 and 5 eV, but rises to 65 μm² per μm³ by 5 eV. The sphere's plasmon needs ε₁ near −3.5 and a small ε₂.", "From 3.11 eV to 4.72 eV, ε₁ is negative for one polarisation and positive for another, and that is the widest of several such stretches. But to count as hyperbolic it has to be larger in size than ε₂ in both, and no such range is 0.05 eV wide. Within that stretch it comes nearest at 3.40 eV, where ε is −2.1 + 12i at 36° from a and 3.4 + 14i at 53° from c."]}, "run_times": {"this_property": ["r²SCAN single point with independent-particle optics (8 atoms, 525 k-points, 66 empty bands): 55 min on 4 vCPUs (AMD EPYC)."]}}